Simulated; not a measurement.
{"formula": "Rb5KI6", "space_group": "C2/m", "property": "orbital make-up of the electronic states", "method": {"name": "r²SCAN+rVV10, with Löwdin's projections of the states", "program": "our DFT code", "known_error": "In our tests on 61 crystals, our DFT code and VASP agreed within 0.05 eV on a centre and 1 point on a share nine times in ten, but another choice of orbitals often changes a share by 10 to 60% of itself, and typically moves a centre by 0.1 eV, or by 0.3 for an early metal's d and 0.7 for a metal's p."}, "notes": ["Our DFT code projects the states on free atoms' orbitals, made orthogonal by Löwdin's method, and our own script averages over energy, so counts and shares are approximate.", "A shell's centre is the mean energy of the middle 80% of its filled states, over all its element's atoms, and its marks are the means around their 10% and 90% points. Its count includes its share of the bonds, so a formally empty shell has one too.", "Energies are from the valence-band top, and states are counted down to −17 eV. A shell may have gaps between its marks, so its centre is a mean and needn't be a level. Weight in a distant band can pull a mark far out, and the centre too.", "The shares of the highest filled and the lowest empty state are means over any states that are degenerate with them. Those within 0.3 eV can differ, since a flatter band nearby can outweigh that state.", "These states are calculated without spin–orbit coupling, which would split I 5p and Rb 4p.", "The remaining notes are on the crystal's structure and ground state.", "The gap of a halide in r²SCAN+rVV10 is typically 25 to 35% too narrow, by our tests.", "With spin–orbit coupling a gap in r²SCAN+rVV10 is usually too narrow, so it needn't be nearer the real one than the gap without."], "caution": "Some of these results are doubtful; see the notes after them.", "values": {"filled_shells": {"Rb 4p": {"electrons_per_atom": 6.0, "centre_eV": -9.37, "lower_mark_eV": -9.5, "upper_mark_eV": -9.2}, "K 3p": {"electrons_per_atom": 6.0, "centre_eV": -12.28, "lower_mark_eV": -12.3, "upper_mark_eV": -12.3}, "I 5p": {"electrons_per_atom": 5.8, "centre_eV": -0.47, "lower_mark_eV": -0.9, "upper_mark_eV": -0.2}}, "shares_within_0.3_eV_of_the_valence_band_top_percent": {"I 5p": 98, "the rest": 2}, "shares_within_0.3_eV_of_the_conduction_band_bottom_percent": {"I 5p": 2, "the rest": 98}, "shares_of_the_highest_filled_state_percent": {"I 5p": 99, "the rest": 1}, "shares_of_the_lowest_empty_state_percent": {"the rest": 100}}, "structure": {"cell": {"a": 8.884, "b": 15.39, "c": 8.885, "beta": 109.5}, "sites": [["Rb", "2a", 0, 0, 0], ["Rb", "4g", 0, 0.3313, 0], ["Rb", "4h", 0, 0.1662, 0.5], ["K", "2d", 0, 0.5, 0.5], ["I", "4i", 0.2561, 0, 0.7469], ["I", "8j", 0.2451, 0.3367, 0.7456]], "relaxed_in": "r²SCAN+rVV10", "starting_structure": "a calculated one from the Alexandria database"}, "ground_state": {"method": "r²SCAN+rVV10", "program": "our DFT code", "energy_above_hull_meV_per_atom": 1, "magnetic_order": "none"}, "notes_on_the_results": {"notes": ["The highest energy at which Rb 4p holds most of the states is −9.15 eV, and the next band begins 7.95 eV above that. The highest energy at which K 3p holds most of the states is −12.25 eV, and the next band begins 1.40 eV above that.", "The rest of the states lies in shells that aren't named, such as most elements' outer s, or in no orbital, as between the atoms. At the conduction-band bottom it is so large that the named shells are a poor description. Most metals' empty p shells aren't projected on, so their neighbours' counts and shares take in part of that weight."]}, "run_times": {"this_property": ["Our DFT code, r²SCAN+rVV10 single point with density of states (12 atoms, 48 k-points, 448-point k-mesh for the density of states): 86 s on 16 vCPUs (Intel Xeon)."]}}